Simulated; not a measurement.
{"material": "amorphous SiO₂/largely crystalline HfO₂ with an oxide layer of 75% Ta and 25% P", "family": "dipole layers between amorphous silica and largely crystalline hafnia", "design": {"dopant": "Ta", "codopant": "P", "share": 25}, "added_cations_1e14_per_cm2": {"P": 1.81, "Ta": 5.44}, "method": "Learned potentials made this structure. NEP89 quenched the two films, and PET-MAD relaxed them, and then, with every mass set to 25 u, melted the middle of the stack at 5000 K, held it at 3200 K for 4.5 ps, cooled it to 1400 K in 9 ps and then to 100 K, and relaxed it. r²SCAN at 500 eV (PAW, Γ point, dipole correction) then relaxed it for up to 12 steps, towards 0.12 eV/Å. Atoms tagged 0 stayed where the potentials put them, and those tagged 2 moved as one body. The undoped stacks' and crystalline oxides' values were calculated beforehand in the DFT code, with the same PAW files. A threshold shift is the vacuum step of a blank, which is the same stack with a layer of HfO₂, less this stack's. In trials with P alone, no chain of bonds joined the silica to the hafnia in 3 of 16 cells. The shift of such a cell is that of two separate faces with the oxide between them, and not of a bonded gate stack.", "check_against_measurements": "This method missed its check: for six elements, differences between mean shifts were 0.32 V off, where 0.25 was allowed and predicting no change gives 0.44. That supports a large change's direction, and not its size. The other quantities are unchecked.", "limits": "There is no silicon channel, gate metal or fixed charge, and the layer was put at the interface by hand. The potentials have no explicit long-range electrostatics. PET-MAD's energies favour large dipoles more than r²SCAN's do, so it probably exaggerates differences between layers. The slab's free faces can set its gap. The melt's height is fixed by an assumed volume for each oxide, which the added thickness mostly repeats.", "note": "This is one small glass. Its step scatters from glass to glass by 0.6 to 1.2 V, depending on the layer, so only the mean of many is a prediction. A state's shares are as the DFT code divides it among the atoms, and another division would give other shares.", "zero_of_the_shifts": "The blank only adds HfO₂ to HfO₂, which should shift nothing, yet its vacuum step lies 0.26 ± 0.05 V from that of the stack with no layer, for an unknown cause. So the zero of these shifts is unsure by about that much, and those from the blank were mostly more negative than the measured ones. This layer's mean shift is negative from the blank and positive from the stack with no layer, so the calculation doesn't show which way it moves a threshold.", "threshold_shift_of_all_cells_V": {"mean": -0.209, "standard_error": 0.077, "cells": 125, "mean_from_the_stack_with_no_layer": 0.042}, "r2SCAN": {"vacuum_step_hafnia_less_silica_eV": -1.549, "slab_gap_eV": 3.636, "highest_filled_state_shares": {"Si": 0.03, "O": 0.96, "Hf": 0.01, "Ta": 0.0, "P": 0.0}, "lowest_empty_state_shares": {"Si": 0.0, "O": 0.34, "Hf": 0.1, "Ta": 0.56, "P": 0.0}, "threshold_shift_V": -0.364, "largest_force_left_eV_per_angstrom": 0.093, "dopants": {"P": {"effective_coordination_number": 3.95, "oxygen_bond_angstrom": 1.537, "share_of_its_oxygens_on_Si": 0.12, "share_of_its_oxygens_on_Hf": 0.5}, "Ta": {"effective_coordination_number": 4.88, "oxygen_bond_angstrom": 1.923, "share_of_its_oxygens_on_Si": 0.19, "share_of_its_oxygens_on_Hf": 0.63}}, "Si_O_Si_bridges": 43, "oxygens_on_one_Si": 10, "O_O_bonds": 0}, "structure_from_the_learned_potentials": {"cell_angstrom": [10.5, 10.5, 30.0], "elements": "Si Si O O O O Si Si O Si Si Si O O Si O O O O O Si Si Si O Si Si O O Si Si O Si O O O O O Si Si O O O O O O O O O O O Si O Si O O O Si O O O Si O O O O O O O O Si Si O O O O O O O O Hf Hf O Hf Hf O O Hf O O Hf Hf O O O Hf O O O O O O O Hf O O Hf Hf Hf Hf O O Hf Hf O O O Hf Hf O O O O O O Hf O O Hf Hf O O O O Hf O O Hf O O O Hf O Hf O Ta O Ta O Ta O O O O O Ta O O O P O O O Ta O Ta O O O O P O O", "tags": "0101000101110111110101010110000011101111000110111011010110100001100110101222221122222221122112121212111111122221122122211121221212122111112211111111111111111111111111111111", "positions_angstrom": [[0.085, 1.847, 6.294], [1.159, 8.269, 9.488], [5.733, 1.923, 8.956], [0.331, 8.895, 13.101], [9.48, 2.924, 5.663], [9.494, 8.159, 6.234], [8.336, 3.964, 6.289], [0.483, 9.976, 11.938], [6.788, 7.422, 6.004], [3.182, 3.761, 11.216], [6.924, 2.21, 9.993], [5.538, 2.247, 12.632], [6.843, 3.628, 5.715], [7.576, 9.638, 17.08], [5.708, 8.363, 10.865], [1.914, 2.888, 11.619], [6.623, 7.058, 10.578], [9.458, 0.052, 11.614], [8.656, 5.58, 6.185], [5.884, 8.991, 15.134], [0.212, 9.227, 6.585], [1.484, 2.172, 12.989], [4.4, 2.756, 8.561], [0.065, 2.78, 13.477], [8.275, 7.118, 6.666], [8.096, 7.145, 9.896], [1.278, 9.469, 10.593], [4.267, 8.167, 5.222], [3.259, 9.254, 5.973], [3.869, 7.798, 8.341], [1.657, 8.867, 5.861], [5.261, 3.991, 5.976], [4.934, 8.384, 12.3], [8.847, 5.815, 10.274], [1.366, 0.635, 12.602], [4.216, 2.88, 5.351], [4.495, 3.362, 12.111], [6.542, 1.932, 15.271], [8.573, 4.34, 10.756], [3.564, 3.368, 9.725], [1.594, 2.156, 5.745], [10.28, 0.24, 6.098], [2.362, 7.375, 8.769], [4.655, 8.31, 9.664], [2.597, 2.448, 14.098], [8.092, 7.309, 8.286], [8.287, 1.591, 9.367], [3.09, 6.591, 15.094], [7.147, 3.816, 10.197], [3.715, 9.208, 7.543], [9.872, 4.216, 13.274], [8.874, 8.334, 10.654], [5.203, 6.975, 5.902], [8.562, 4.113, 12.336], [8.313, 3.641, 7.87], [7.558, 0.762, 14.876], [8.252, 9.462, 11.66], [0.012, 2.103, 7.895], [0.709, 6.997, 10.463], [4.516, 6.73, 7.341], [3.172, 1.799, 6.022], [5.078, 5.465, 5.276], [3.427, 1.845, 7.633], [2.694, 5.282, 11.153], [9.822, 3.538, 10.059], [3.462, 0.288, 5.465], [4.916, 3.97, 7.588], [6.289, 2.845, 13.95], [6.575, 1.752, 11.501], [9.313, 2.744, 8.764], [1.444, 6.191, 11.688], [0.502, 9.185, 8.203], [0.646, 2.759, 19.951], [4.298, 4.279, 22.965], [1.822, 2.524, 24.722], [4.631, 6.029, 24.776], [9.881, 2.522, 24.777], [1.822, 6.026, 24.723], [9.855, 0.696, 17.863], [8.68, 9.592, 18.953], [3.188, 9.526, 23.25], [7.071, 9.528, 24.721], [5.776, 7.775, 24.351], [0.524, 4.271, 24.352], [4.298, 0.777, 22.966], [1.771, 7.777, 22.764], [0.524, 7.773, 24.351], [7.32, 5.188, 16.871], [2.802, 9.765, 21.114], [0.527, 0.772, 24.352], [8.439, 9.525, 23.249], [10.39, 6.928, 14.943], [5.456, 9.328, 20.893], [9.551, 0.774, 22.964], [3.309, 2.25, 15.911], [7.021, 7.772, 22.764], [10.419, 8.617, 18.626], [1.822, 9.524, 24.722], [10.135, 0.356, 20.341], [7.072, 6.028, 24.724], [9.946, 6.087, 17.459], [3.07, 5.884, 21.15], [7.182, 4.31, 20.708], [5.207, 7.728, 19.159], [5.824, 2.705, 20.686], [3.882, 9.369, 19.377], [1.712, 4.384, 20.666], [3.187, 6.028, 23.25], [5.774, 0.775, 24.352], [4.63, 9.525, 24.776], [7.069, 2.524, 24.721], [1.544, 7.977, 14.377], [6.05, 8.217, 17.214], [9.882, 6.023, 24.774], [1.771, 4.276, 22.766], [1.782, 0.885, 16.139], [8.438, 2.522, 23.25], [8.438, 6.023, 23.249], [4.628, 2.529, 24.778], [4.667, 0.791, 19.637], [3.18, 4.281, 19.23], [1.991, 10.441, 18.754], [9.548, 4.271, 22.966], [8.448, 2.675, 21.138], [3.188, 2.528, 23.249], [7.021, 0.775, 22.765], [2.973, 2.457, 20.981], [5.773, 4.277, 24.353], [9.358, 2.011, 19.435], [7.018, 4.277, 22.766], [0.716, 5.821, 19.73], [1.771, 0.778, 22.765], [9.549, 7.774, 22.962], [6.743, 7.639, 20.638], [5.713, 5.663, 20.377], [8.142, 6.04, 21.119], [6.388, 0.596, 20.802], [2.173, 5.805, 17.289], [4.3, 7.777, 22.963], [9.881, 9.523, 24.776], [1.557, 0.748, 20.617], [4.664, 9.499, 17.519], [3.986, 6.132, 19.378], [7.603, 0.85, 19.259], [9.052, 6.104, 15.844], [9.907, 9.711, 15.662], [4.758, 9.554, 13.765], [7.991, 9.385, 20.949], [0.867, 10.177, 17.133], [6.748, 9.639, 10.977], [5.094, 1.443, 15.763], [3.64, 4.279, 16.014], [3.081, 9.39, 14.375], [0.364, 5.269, 12.533], [0.943, 7.04, 18.291], [5.66, 3.725, 18.192], [2.169, 7.142, 12.735], [1.479, 8.402, 16.65], [3.385, 5.761, 16.303], [7.284, 2.73, 16.524], [4.579, 6.35, 17.136], [4.869, 0.804, 13.078], [8.16, 9.472, 15.164], [7.98, 9.101, 13.237], [4.282, 2.656, 19.401], [7.789, 7.516, 15.686], [3.362, 2.112, 17.918], [2.637, 7.676, 19.112], [7.587, 7.879, 18.804], [7.043, 3.871, 17.542], [9.234, 4.58, 14.733], [8.06, 3.685, 18.733]]}, "structure_after_r2SCAN": {"cell_angstrom": [10.5, 10.5, 30.0], "elements": "Si Si O O O O Si Si O Si Si Si O O Si O O O O O Si Si Si O Si Si O O Si Si O Si O O O O O Si Si O O O O O O O O O O O Si O Si O O O Si O O O Si O O O O O O O O Si Si O O O O O O O O Hf Hf O Hf Hf O O Hf O O Hf Hf O O O Hf O O O O O O O Hf O O Hf Hf Hf Hf O O Hf Hf O O O Hf Hf O O O O O O Hf O O Hf Hf O O O O Hf O O Hf O O O Hf O Hf O Ta O Ta O Ta O O O O O Ta O O O P O O O Ta O Ta O O O O P O O", "tags": "0101000101110111110101010110000011101111000110111011010110100001100110101222221122222221122112121212111111122221122122211121221212122111112211111111111111111111111111111111", "positions_angstrom": [[0.085, 1.847, 6.294], [1.168, 8.288, 9.479], [5.733, 1.923, 8.956], [0.3, 9.054, 13.107], [9.48, 2.924, 5.663], [9.494, 8.159, 6.234], [8.336, 3.964, 6.289], [0.47, 10.068, 11.883], [6.788, 7.422, 6.004], [3.204, 3.86, 11.204], [6.915, 2.237, 9.998], [5.528, 2.331, 12.644], [6.843, 3.628, 5.715], [7.479, 9.759, 17.092], [5.703, 8.397, 10.859], [1.913, 3.032, 11.624], [6.623, 7.089, 10.597], [9.443, 0.115, 11.542], [8.656, 5.58, 6.185], [5.781, 9.116, 15.15], [0.212, 9.227, 6.585], [1.478, 2.258, 12.958], [4.4, 2.756, 8.561], [0.06, 2.847, 13.474], [8.275, 7.118, 6.666], [8.092, 7.17, 9.899], [1.282, 9.494, 10.578], [4.267, 8.167, 5.222], [3.259, 9.254, 5.973], [3.869, 7.798, 8.341], [1.657, 8.867, 5.861], [5.261, 3.991, 5.976], [4.922, 8.438, 12.295], [8.85, 5.843, 10.277], [1.373, 0.745, 12.485], [4.216, 2.88, 5.351], [4.497, 3.451, 12.116], [6.469, 2.055, 15.303], [8.572, 4.366, 10.742], [3.584, 3.415, 9.725], [1.594, 2.156, 5.745], [10.28, 0.24, 6.098], [2.362, 7.375, 8.769], [4.648, 8.312, 9.664], [2.585, 2.491, 14.088], [8.092, 7.309, 8.286], [8.279, 1.607, 9.384], [2.966, 6.72, 15.135], [7.145, 3.845, 10.183], [3.715, 9.208, 7.543], [9.86, 4.28, 13.271], [8.86, 8.36, 10.673], [5.203, 6.975, 5.902], [8.556, 4.161, 12.328], [8.313, 3.641, 7.87], [7.464, 0.868, 14.913], [8.238, 9.525, 11.638], [0.012, 2.103, 7.895], [0.696, 7.032, 10.46], [4.516, 6.73, 7.341], [3.172, 1.799, 6.022], [5.078, 5.465, 5.276], [3.427, 1.845, 7.633], [2.729, 5.39, 11.168], [9.818, 3.554, 10.055], [3.462, 0.288, 5.465], [4.916, 3.97, 7.588], [6.259, 2.952, 13.966], [6.561, 1.809, 11.519], [9.313, 2.744, 8.764], [1.439, 6.254, 11.696], [0.502, 9.185, 8.203], [0.476, 2.933, 19.998], [4.105, 4.46, 22.994], [1.628, 2.705, 24.752], [4.437, 6.21, 24.806], [9.687, 2.703, 24.806], [1.629, 6.207, 24.752], [9.722, 0.852, 17.897], [8.534, 9.758, 18.988], [2.994, 9.707, 23.279], [6.877, 9.708, 24.75], [5.582, 7.956, 24.38], [0.331, 4.452, 24.381], [4.105, 0.958, 22.995], [1.577, 7.958, 22.793], [0.33, 7.954, 24.38], [7.215, 5.312, 16.848], [2.644, 9.947, 21.152], [0.333, 0.953, 24.381], [8.245, 9.706, 23.278], [10.289, 7.073, 14.907], [5.296, 9.509, 20.93], [9.357, 0.954, 22.994], [3.22, 2.386, 15.934], [6.828, 7.953, 22.793], [10.264, 8.774, 18.629], [1.628, 9.705, 24.752], [9.975, 0.522, 20.373], [6.879, 6.209, 24.753], [9.872, 6.217, 17.408], [2.903, 6.06, 21.168], [7.009, 4.489, 20.726], [5.024, 7.893, 19.207], [5.661, 2.882, 20.729], [3.729, 9.553, 19.42], [1.553, 4.552, 20.693], [2.994, 6.209, 23.279], [5.58, 0.956, 24.381], [4.436, 9.706, 24.805], [6.875, 2.705, 24.75], [1.47, 8.102, 14.377], [5.916, 8.39, 17.252], [9.688, 6.204, 24.803], [1.577, 4.456, 22.796], [1.68, 1.029, 16.17], [8.244, 2.703, 23.28], [8.245, 6.204, 23.278], [4.434, 2.71, 24.807], [4.52, 0.97, 19.675], [3.028, 4.432, 19.28], [1.839, 10.609, 18.79], [9.355, 4.452, 22.995], [8.266, 2.831, 21.163], [2.995, 2.708, 23.278], [6.827, 0.956, 22.794], [2.811, 2.624, 21.016], [5.58, 4.458, 24.382], [9.207, 2.176, 19.467], [6.825, 4.458, 22.796], [0.587, 5.989, 19.728], [1.577, 0.958, 22.794], [9.356, 7.955, 22.991], [6.559, 7.81, 20.67], [5.542, 5.816, 20.366], [7.955, 6.212, 21.16], [6.239, 0.776, 20.824], [2.141, 5.974, 17.394], [4.106, 7.958, 22.992], [9.687, 9.704, 24.805], [1.398, 0.927, 20.648], [4.558, 9.683, 17.565], [3.791, 6.312, 19.375], [7.451, 1.009, 19.274], [8.963, 6.216, 15.8], [9.81, 9.865, 15.682], [4.692, 9.634, 13.735], [7.824, 9.564, 20.99], [0.73, 10.337, 17.151], [6.736, 9.681, 10.939], [5.011, 1.61, 15.805], [3.521, 4.424, 16.037], [3.013, 9.502, 14.354], [0.367, 5.325, 12.541], [0.804, 7.217, 18.295], [5.548, 3.863, 18.198], [2.102, 7.24, 12.754], [1.355, 8.55, 16.676], [3.299, 5.906, 16.342], [7.204, 2.854, 16.56], [4.514, 6.501, 17.133], [4.852, 0.892, 13.1], [8.074, 9.581, 15.167], [7.951, 9.23, 13.228], [4.134, 2.83, 19.431], [7.714, 7.641, 15.672], [3.23, 2.286, 17.937], [2.472, 7.873, 19.15], [7.416, 8.055, 18.857], [6.934, 4.014, 17.553], [9.222, 4.672, 14.723], [7.941, 3.855, 18.754]]}, "run_times": ["melt and quench of 2 cells with the learned potential PET-MAD, 64 runs (172 atoms): 3,131 to 8,071 s each on 4 vCPUs (AMD EPYC).", "r²SCAN relaxation, 128 runs (172 atoms): 114 to 1,486 s each on 16 vCPUs (AMD EPYC, Intel Xeon).", "HSE06 single point, 4 runs (172 atoms): 612 to 1,026 s each on 16 vCPUs (AMD EPYC, Intel Xeon)."]}